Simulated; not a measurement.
{"formula": "Li3Ni2RuO6", "space_group": "C2/m", "property": "effective masses", "method": {"name": "r²SCAN+U without spin–orbit coupling or phonons, as the bare bands' conductivity masses, averaged over each edge's carriers at 300 K", "program": "The DFT code and BoltzTraP2 26.3.1", "known_error": "We have no test on magnets, whose masses depend strongly on the functional and the U."}, "notes": ["A carrier's mass is the harmonic mean over directions.", "The distance to the next band is the least at one k-point, among the states within 0.1 eV of the edge.", "The moments are held in their order, which a real crystal may have lost at 300 K. Another order, even of nearly the same energy, can halve or double a heavy mass.", "Values are capped at 50 mₑ. A heavier mass is only rough, and the interpolation's noise can make it far too light.", "These masses can depend strongly on the U, and with the same U two codes differed by a quarter in one of our tests. Real carriers in such a crystal may hop as small polarons, which are left out.", "The remaining notes are on the crystal's structure and ground state.", "r²SCAN+U can choose the wrong magnetic order, or give one to a crystal that really has none."], "caution": "Some of these results are doubtful; see the notes after them.", "values": {"electron_mass_mₑ": 1.7, "electron_masses_by_direction_mₑ": {"along a": 1.1, "along b": 1.1, "normal to the ab plane": "over 50"}, "electron_density_of_states_mass_mₑ": 5.9, "effective_density_of_conduction_states_at_300_K_per_cm3": 3.6e+20, "distance_to_the_next_conduction_band_of_its_spin_eV": 0.41, "hole_mass_mₑ": 2.2, "hole_masses_by_direction_mₑ": {"along b": 1.4, "along a": 1.5, "normal to the ab plane": "over 50"}, "hole_density_of_states_mass_mₑ": 5.2, "effective_density_of_valence_states_at_300_K_per_cm3": 3e+20, "distance_to_the_next_valence_band_of_its_spin_eV": 0.12}, "structure": {"cell": {"a": 5.123, "b": 8.864, "c": 5.071, "beta": 109.84}, "sites": [["Li", "2a", 0, 0, 0], ["Li", "4g", 0, 0.3313, 0], ["Ni", "4h", 0, 0.1667, 0.5], ["Ru", "2d", 0, 0.5, 0.5], ["O", "4i", 0.2591, 0, 0.7288], ["O", "8j", 0.2366, 0.341, 0.733]], "relaxed_in": "r²SCAN+U (U = 2.4 eV on Ni)", "starting_structure": "a calculated one from the Alexandria database"}, "ground_state": {"method": "r²SCAN+U", "program": "dft", "energy_above_hull_meV_per_atom": 0, "magnetic_order": "antiferromagnetic"}, "notes_on_the_results": {"notes": ["Electrons: 1.07 mₑ along a, 1.15 along b and 1000 normal to the ab plane, with a harmonic mean of 1.67. Their density-of-states mass, with all bands and valleys, is 5.90 mₑ. At the edge's own wavevector, the next band of its spin lies 0.57 eV higher. Among the states within 0.1 eV of the edge, that vertical distance falls to about 0.41 eV.", "Holes: 1.43 mₑ along b, 1.48 along a and 200 normal to the ab plane, with a harmonic mean of 2.17. Their density-of-states mass, with all bands and valleys, is 5.22 mₑ. At the edge's own wavevector, the next band of its spin lies 0.40 eV lower. Among the states within 0.1 eV of the edge, that vertical distance falls to about 0.12 eV.", "The gap of these bands, 1.00 eV, is well under HSE06's, 1.94, but HSE06 can overstate the gaps of such compounds, so either may be the nearer.", "The magnetic cell is twice as large as the crystal's primitive cell. That folds the bands, so the next band can be the same one, brought from another wavevector.", "The remaining notes are on the crystal's structure and ground state.", "The crystal has moments on Ru, which has no U, and in our tests on such compounds the gap in r²SCAN+U was typically a third of HSE06's.", "The ground state leaves out spin–orbit coupling, which is strong on Ru, and can change or remove the moments, and with them the order and any gap."]}, "run_times": {"this_property": ["r²SCAN+U single point with band energies, 6 runs (24 atoms, 225 k-points, spin-polarised): from 14 s (bands at 2 k-points) to 2.8 min (bands at 320 k-points) on 16 vCPUs, summing to 6.0 min.", "BoltzTraP2, band interpolation and Boltzmann transport (24 atoms, 14 bands, 576 irreducible k-points): 11 s on 4 vCPUs (AMD EPYC).", "Together these used 96 vCPU-minutes."]}}